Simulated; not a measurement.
{"formula": "FeRhGa2", "space_group": "P4/mmm", "property": "magnetic ordering temperature, exchange couplings and magnons", "method": {"name": "r²SCAN linear response, with a classical Monte Carlo", "program": "The DFT code and UppASD 6.0.2"}, "notes": ["The spins are turned slightly, with all the electrons free to relax, and the energy is mapped on E = −Σ J e·e over pairs of unit vectors, so a positive J favours parallel spins.", "The Curie–Weiss temperature is much rougher than an ordering temperature, and can have the wrong sign where couplings compete.", "A coupling's neighbours are the number of such pairs that an atom of its first site has, on average.", "The remaining notes are on the crystal's structure and ground state.", "r²SCAN puts the magnetic metals Cr, Fe and Co too low in energy beside many of their compounds, so one that has been made can seem unstable, most of all where that element is among its competing phases.", "r²SCAN can give a metal moments that are too large, or that the real one lacks, and can choose the wrong order."], "caution": "Some of these results are doubtful; see the notes after them.", "structure": {"cell": {"a": 2.893, "c": 6.316}, "sites": [["Fe", "1a", 0, 0, 0], ["Rh", "1b", 0, 0, 0.5], ["Ga", "2h", 0.5, 0.5, 0.2488]], "relaxed_in": "r²SCAN", "starting_structure": "a calculated one from the Alexandria database"}, "values": {"neel_temperature_K": 364, "mean_field_temperature_K": 474, "curie_weiss_temperature_K": -917, "model_keeps_the_order": true, "magnon_bandwidth_meV": 253, "fastest_magnon_speed_km_per_s": 130, "slowest_magnon_speed_km_per_s": 48, "mean_spins_with_what_they_induce_μB": {"Fe": 2.04}, "chief_couplings": [{"pair": "Fe–Fe", "distance_Å": 2.89, "neighbours": 4, "spins": "opposed", "J_meV": -23.2}, {"pair": "Fe–Fe", "distance_Å": 4.09, "neighbours": 4, "spins": "parallel", "J_meV": -17.7}, {"pair": "Fe–Fe", "distance_Å": 5.79, "neighbours": 4, "spins": "parallel", "J_meV": -4.9}, {"pair": "Fe–Fe", "distance_Å": 6.47, "neighbours": 8, "spins": "opposed", "J_meV": -2.4}, {"pair": "Fe–Fe", "distance_Å": 6.95, "neighbours": 8, "spins": "opposed", "J_meV": -6.6}, {"pair": "Fe–Fe", "distance_Å": 7.53, "neighbours": 8, "spins": "parallel", "J_meV": 3.6}]}, "ground_state": {"method": "r²SCAN", "program": "dft", "energy_above_hull_meV_per_atom": 116, "magnetic_order": "antiferromagnetic"}, "notes_on_the_results": {"notes": ["With all its spins parallel, the crystal lies 61 meV per spin above this order in r²SCAN, which is far less than in the model. So its spins don't follow the model, and none of these values can be relied on.", "In this calculation it is a metal. The moment on Rh (0.15 μB) counts as induced, and not as a spin. Induced moments are by Hirshfeld's partitioning.", "All of one atom's couplings add up to: Fe +123 meV. In such a sum each counts as positive where it favours this order. The model fades them out between 12 and 24 Å, and each sum is of the faded ones, though the chief couplings are given whole. In the model, parallel spins lie 180 meV per spin above this order, with the structure held.", "In the model this order is stable against every small turn, so no spiral, canting or other order lies lower.", "Couplings that oppose this order cancel 47% of those that favour it. The Monte Carlo's figure is sensitive to errors in that share.", "The magnons are from linear spin-wave theory without anisotropy. The higher magnons would be broadened by the electrons' spin flips.", "The response is on a k-mesh of 864 points, with a smearing of 0.1 eV.", "A metal's distant couplings converge slowly. In our test on 142 metals of up to 16 atoms, by the force theorem, a k-mesh 1.5 times as fine, with the couplings faded out by 36 Å, changed the mean-field temperature by a median 1%. It changed those stiffnesses and magnon speeds that we would give as values by a median 3%, and one in ten by over 14%, and it reversed the order's stability against small turns in 9 of the metals.", "The remaining notes are on the crystal's structure and ground state.", "Another structure of this formula, one built by analogy with a form of RuRhGa₂, in space group I4/mmm, lies 7 meV per atom below the crystal."]}, "run_times": {"this_property": ["r²SCAN single point (8 atoms, 150 k-points, spin-polarised, light settings): 6 s on 4 vCPUs (AMD EPYC).", "r²SCAN single point with exchange couplings (8 atoms, 864 k-points, spin-polarised): 16 min on 4 vCPUs (Intel Xeon).", "UppASD, classical Heisenberg Monte Carlo temperature scan with the model's ground state and spin waves (2 spins and 1,074 couplings per cell, supercells of some thousands of spins): 5.2 min on 4 vCPUs (AMD EPYC).", "Together these used 83 vCPU-minutes."]}}